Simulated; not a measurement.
{"what": "the Zr 3d, Hf 4f and O 1s XPS lines at a defect", "defect": "a vacancy of O", "place": "5.7 Å into the orthorhombic Hf₀.₅Zr₀.₅O₂ from interface 2, orthorhombic Hf₀.₅Zr₀.₅O₂(100) over amorphous SiO₂", "stack": "orthorhombic Hf₀.₅Zr₀.₅O₂(100) on amorphous SiO₂", "series": ["XPS lines: the O vacancy in a stack of orthorhombic Hf₀.₅Zr₀.₅O₂(100) on amorphous SiO₂, by its depth at interface 2, orthorhombic Hf₀.₅Zr₀.₅O₂(100) over amorphous SiO₂"], "model": "The clean cell has 261 atoms and is 11.3 × 11.3 Å in the plane. It repeats 13 Å of orthorhombic Hf₀.₅Zr₀.₅O₂ and 13 Å of amorphous SiO₂, with no vacuum. The periodic stack has 13 Å of orthorhombic Hf₀.₅Zr₀.₅O₂(100), at its own lattice, and 13 Å of amorphous SiO₂, with two abrupt interfaces and no hydrogen. The crystal's longest axis is normal to the interfaces, so it is polarised along them, and not across them. The glass was melted and quenched between the crystal's faces, with springs to keep the crystal whole, on the learned potential NEP89, and then annealed on the learned potential PET-MAD, while a restraint kept the layers from polarising along the normal. This one was chosen from 8 that r²SCAN relaxed, by their energies, gaps, built-in fields and odd coordinations. It was made with Hf, of which Zr then replaced half, in an ordered pattern. r²SCAN aged it by keeping whichever of 252 local disturbances lowered it, and relaxed its atoms and its period. It is one model of many possible local structures.", "method": "XPS binding energies by ΔSCF in VASP 6.6.1, with plane waves to 420 eV and PAW potentials, in the screened hybrid HSE06, the meta-GGA r²SCAN and the GGA PBEsol, each self-consistent. A binding energy is the total energy with one core electron taken from one atom, less the ground state's, with the atoms held. The valence electrons relax about the hole. The hole is spherical and has no spin, and the other core electrons are frozen, so there are no multiplets, spin–orbit splittings, satellites or widths. The structures were relaxed beforehand in our DFT code's HSE06. The runs have the one k-point (¼, ¼, ¼). The electron leaves the cell, and the hole's periodic images are removed by this study's own solution of Komsa and Pasquarello's model, with the layers' calculated optical permittivities. That leaves a lone hole at its nearest interface, with the thick layer on each side going on for ever, and with any layer of under 8.5 Å between them as it is. No layer has free carriers. The defect has the lowest form that a search found near its site, from starts that were built by rule or proposed by learned potentials. It's named as it was built, and its bonds show what it became. Only a few of the added and near atoms have a hole. Most near ones were picked for a bond to an added atom or for the largest change of their potential in our DFT code, so they aren't typical. Each charge has the spin that a search for lower electronic states found in our DFT code, and keeps it with the hole. Of the charges that stayed at the defect, those given are up to three that HSE06 has lowest as the Fermi level crosses the gap of orthorhombic Hf₀.₅Zr₀.₅O₂, with the one at its top, and the neutral one of a bare O vacancy. None under −4 was tried, and those over +4 only for some impurities and added protons. The defect's own images are removed by that model too, with static permittivities, and its cell is lined up with the clean stack at the far atoms. The PAW files are Hf_sv_GW, O, Si_GW and Zr_sv. VASP's warning from BRMIX comes once, as a charged cell's run starts from neutral atoms' densities, and is harmless there. Where mixing didn't settle, a run went on by direct minimisation, and any error from FEXCP is that first try's.", "known_errors": "Against measurements, this study's HSE06 values (r²SCAN's at metals) were off on average by 0.32 eV (28.4%) in 55 shifts of atoms at interfaces or defects (with the right sign in 50 of the 51 of 0.3 eV or more), 0.33 eV (12.1%) in 16 shifts between layers (with the right sign in 16 of the 16 of 0.3 eV or more) and 0.42 eV (42% of a typical shift of 1 eV) in 38 lines counted from another element's or from a metal's Fermi level. Our marks are 25% with nine right signs in ten for each of the first two groups, and 0.5 eV for the third. By those, the first misses. Without GeO₂'s values, whose miss led us to change Ge's PAW file, the first group was 0.29 eV (26.6%) off, and the first misses. 49 more measured values have no calculated one. A measured peak's assignment to a bonding is itself often inferred, and some were measured on another shell, as Ga's and Ge's 3d. Of the shifts in the first two groups, O's 12 were 0.50 eV (32.1%) off. As a test of the frozen core, HSE06's shifts between gas molecules were set against all-electron ΔSCF in PySCF: Zr 3d was, in one shift, 0.09 eV (4%) too large; Hf 4f was, on average over 3 shifts, 0.29 eV (21%) too large; O 1s was, on average over 15 shifts, 0.02 eV (1%) off. In r²SCAN, a cell of twice the area moved six shifts in three clean stacks by up to 0.04 eV (4% of a shift of 1 eV), and a 4 × 4 mesh of k-points by up to 0.01. A shift between two layers includes this model's interface dipole. Its error can only be judged from the band offsets, which have the functional's own error too. Over this study's defects the size checks average 0.02, 0.03 and 0.07 eV at charges 0, ±1 and ±2 (about 9, 3 and 6% of the initial-state changes), though far-reaching forms have none. At ±3 and ±4, where few have one, the correction for the defect's images averages 0.4 eV (25%). No higher charge has one, so those are the least sure. ", "notes": ["With the defect in charge +2, the defect has rebonded, and left the site at which it was built; O91 lies 2.5 Å from its own site in the clean stack; O91 has moved onto the site of O60."], "conventions": "A shift is positive where the binding energy is higher, and counts from a layer's mean line in the clean stack: Zr 3d, Hf 4f and O 1s from that of the orthorhombic Hf₀.₅Zr₀.₅O₂. A mean line is that of the layer's regular inner atoms, with their mean initial state and the mean screening of up to three of them. A shift's initial-state part is that of the core's Kohn–Sham level in the ground state, and its final-state part is the rest, which comes from how the hole is screened. Each binding energy is calculated as a difference from the same line in a gas, and put on an absolute scale by the measured O 1s at 539.9 eV in H₂O (as given in Huang, J. Chem. Theory Comput., 20, 7990, 2024). A shift uses no measured value. The valence edge of orthorhombic Hf₀.₅Zr₀.₅O₂ is its bulk's, at the layer's middle in the clean stack, in each functional's own bands, and a crystal's includes spin–orbit coupling. Its distance from this cell's last filled level is our DFT code's, with r²SCAN's for PBEsol. A measurement from the Fermi level is higher by that level's height over the edge. An IAO charge is an atom's charge in our DFT code's intrinsic atomic orbitals, in HSE06, without the hole. Atoms keep their numbers in the clean stack. A depth counts from the plane that divides two layers, which an interface's own atoms can lie on either side of. Interface 1 is orthorhombic Hf₀.₅Zr₀.₅O₂(100) under amorphous SiO₂. Interface 2 is orthorhombic Hf₀.₅Zr₀.₅O₂(100) over amorphous SiO₂. Added atoms follow the last. A change is an atom's binding energy with the defect, less its own in the clean stack. Places in Å count from the defect's centre, with z across the layers. A size check is what a cell of twice the area, relaxed again, would add to a line's initial-state part, going by the potential at that atom in our DFT code's HSE06. The values don't include it.", "mean_lines_of_the_clean_stack": [{"line": "Hf 4f", "layer": "orthorhombic Hf₀.₅Zr₀.₅O₂", "inner_atoms": 15, "of_which_a_hole_counts_in_the_mean": 3, "shift_eV": "the zero", "Hf 4f binding energy from the valence edge of orthorhombic Hf₀.₅Zr₀.₅O₂, less that of gaseous HfF₄ from the vacuum, eV": {"HSE06": -11.66, "r²SCAN": -10.88, "PBEsol": -10.62}, "standard_deviation_of_their_initial_state_shifts_in_PBEsol_eV": 0.1, "slope_of_the_layer's_initial_state_shifts_along_z_in_PBEsol_eV_per_nm": 0.14, "part of the line that is screening by the other layers, in the continuum model, eV": 0.06}, {"line": "Zr 3d", "layer": "orthorhombic Hf₀.₅Zr₀.₅O₂", "inner_atoms": 15, "of_which_a_hole_counts_in_the_mean": 3, "shift_eV": "the zero", "Zr 3d binding energy from the valence edge of orthorhombic Hf₀.₅Zr₀.₅O₂, less that of gaseous ZrF₄ from the vacuum, eV": {"HSE06": -11.93, "r²SCAN": -11.14, "PBEsol": -10.85}, "standard_deviation_of_their_initial_state_shifts_in_PBEsol_eV": 0.07, "slope_of_the_layer's_initial_state_shifts_along_z_in_PBEsol_eV_per_nm": 0.14, "part of the line that is screening by the other layers, in the continuum model, eV": 0.05}, {"line": "O 1s", "layer": "orthorhombic Hf₀.₅Zr₀.₅O₂", "inner_atoms": 46, "of_which_a_hole_counts_in_the_mean": 3, "shift_eV": "the zero", "O 1s binding energy from the valence edge of orthorhombic Hf₀.₅Zr₀.₅O₂, eV": {"HSE06": 527.29, "r²SCAN": 527.99, "PBEsol": 528.4}, "standard_deviation_of_their_initial_state_shifts_in_PBEsol_eV": 0.2, "slope_of_the_layer's_initial_state_shifts_along_z_in_PBEsol_eV_per_nm": 0.14, "part of the line that is screening by the other layers, in the continuum model, eV": 0.05}, {"line": "O 1s", "layer": "amorphous SiO₂", "inner_atoms": 40, "of_which_a_hole_counts_in_the_mean": 3, "shift_eV": {"HSE06": 1.84, "r²SCAN": 1.93, "PBEsol": 1.84}, "O 1s binding energy from the valence edge of orthorhombic Hf₀.₅Zr₀.₅O₂, eV": {"HSE06": 529.13, "r²SCAN": 529.92, "PBEsol": 530.24}, "standard_deviation_of_their_initial_state_shifts_in_PBEsol_eV": 0.16, "slope_of_the_layer's_initial_state_shifts_along_z_in_PBEsol_eV_per_nm": -0.28, "part of the line that is screening by the other layers, in the continuum model, eV": -0.11}], "the_same_atoms_in_the_clean_stack": [{"atom": "Zr24", "place": "6.3 Å into the orthorhombic Hf₀.₅Zr₀.₅O₂ from interface 2", "bonds_angstrom": {"O56": 2.037, "O63": 2.084, "O60": 2.13, "O68": 2.135, "O87": 2.188, "O75": 2.252, "O71": 2.326}, "iao_charge": 1.62, "Zr 3d shift, eV": {"HSE06": 0.06, "r²SCAN": 0.06, "PBEsol": 0.05}, "parts_of_PBEsol's_shift_eV": {"initial_state": 0.06, "final_state": -0.01}}, {"atom": "Hf20", "place": "4.0 Å into the orthorhombic Hf₀.₅Zr₀.₅O₂ from interface 2", "bonds_angstrom": {"O91": 2.005, "O104": 2.11, "O60": 2.129, "O75": 2.147, "O88": 2.148, "O113": 2.192, "O65": 2.302}, "iao_charge": 1.53, "Hf 4f shift, eV": {"HSE06": -0.2, "r²SCAN": -0.19, "PBEsol": -0.17}, "parts_of_PBEsol's_shift_eV": {"initial_state": -0.19, "final_state": 0.02}}, {"atom": "O91", "place": "3.0 Å into the orthorhombic Hf₀.₅Zr₀.₅O₂ from interface 2", "bonds_angstrom": {"Hf20": 2.005, "Zr13": 2.051, "Hf9": 2.508}, "bond_angles_degrees": [111, 121, 127], "iao_charge": -0.78, "O 1s shift, eV": {"HSE06": -0.66, "r²SCAN": -0.62, "PBEsol": -0.59}, "parts_of_PBEsol's_shift_eV": {"initial_state": -0.51, "final_state": -0.08}}, {"atom": "O75", "place": "5.0 Å into the orthorhombic Hf₀.₅Zr₀.₅O₂ from interface 2", "bonds_angstrom": {"Zr15": 2.12, "Hf20": 2.147, "Hf26": 2.245, "Zr24": 2.252}, "iao_charge": -0.8, "O 1s shift, eV": {"HSE06": 0.09, "r²SCAN": 0.07, "PBEsol": 0.09}, "parts_of_PBEsol's_shift_eV": {"initial_state": 0.07, "final_state": 0.02}}], "with_the_defect": [{"charge": "+2", "net_spin_moment_mu_B": 0, "Fermi levels at which our DFT code's HSE06 has it lowest of the charges that stayed at the defect, in eV over the valence edge of orthorhombic Hf₀.₅Zr₀.₅O₂ where that layer comes nearest, in a gap of 5.57 eV": [0.0, 4.58], "place": "5.7 Å into the orthorhombic Hf₀.₅Zr₀.₅O₂ from interface 2", "new_bonds_angstrom": {"Zr5–O95": 2.36, "Zr24–O91": 2.21, "Hf29–O91": 2.1}, "broken_bonds_angstrom": {"Hf9–O91": 5.15, "Zr13–O91": 2.97}, "atoms_with_a_hole": [{"atom": "Zr24", "which": "2.2 Å from the defect's centre", "place": "6.3 Å into the orthorhombic Hf₀.₅Zr₀.₅O₂ from interface 2", "bonds_angstrom": {"O56": 2.023, "O63": 2.08, "O68": 2.125, "O91": 2.206, "O87": 2.211, "O75": 2.265, "O71": 2.309}, "iao_charge": 1.63, "Zr 3d shift, eV": {"HSE06": 0.47, "r²SCAN": 0.44, "PBEsol": 0.4}, "parts_of_PBEsol's_shift_eV": {"initial_state": 0.44, "final_state": -0.04}, "change_eV": {"HSE06": 0.41, "r²SCAN": 0.38, "PBEsol": 0.34}, "parts_of_PBEsol's_change_eV": {"initial_state": 0.37, "final_state": -0.03}, "size_check_eV": 0.01}, {"atom": "Hf20", "which": "2.2 Å from the defect's centre", "place": "4.1 Å into the orthorhombic Hf₀.₅Zr₀.₅O₂ from interface 2", "bonds_angstrom": {"O65": 2.054, "O104": 2.08, "O75": 2.083, "O88": 2.085, "O91": 2.086, "O113": 2.095}, "iao_charge": 1.51, "Hf 4f shift, eV": {"HSE06": 0.27, "r²SCAN": 0.23, "PBEsol": 0.21}, "parts_of_PBEsol's_shift_eV": {"initial_state": 0.2, "final_state": 0.01}, "change_eV": {"HSE06": 0.47, "r²SCAN": 0.42, "PBEsol": 0.38}, "parts_of_PBEsol's_change_eV": {"initial_state": 0.39, "final_state": -0.01}, "size_check_eV": 0.04}, {"atom": "O91", "which": "0.3 Å from the defect's centre", "place": "5.5 Å into the orthorhombic Hf₀.₅Zr₀.₅O₂ from interface 2", "bonds_angstrom": {"Hf20": 2.086, "Hf29": 2.104, "Zr24": 2.206}, "bond_angles_degrees": [106, 118, 130], "iao_charge": -0.82, "O 1s shift, eV": {"HSE06": 0.5, "r²SCAN": 0.48, "PBEsol": 0.4}, "parts_of_PBEsol's_shift_eV": {"initial_state": 0.47, "final_state": -0.07}, "change_eV": {"HSE06": 1.16, "r²SCAN": 1.09, "PBEsol": 0.99}, "parts_of_PBEsol's_change_eV": {"initial_state": 0.98, "final_state": 0.01}, "size_check_eV": 0.03}, {"atom": "O75", "which": "2.6 Å from the defect's centre", "place": "5.1 Å into the orthorhombic Hf₀.₅Zr₀.₅O₂ from interface 2", "bonds_angstrom": {"Hf20": 2.083, "Zr15": 2.143, "Hf26": 2.227, "Zr24": 2.265}, "iao_charge": -0.79, "O 1s shift, eV": {"HSE06": 0.51, "r²SCAN": 0.46, "PBEsol": 0.44}, "parts_of_PBEsol's_shift_eV": {"initial_state": 0.42, "final_state": 0.02}, "change_eV": {"HSE06": 0.43, "r²SCAN": 0.39, "PBEsol": 0.35}, "parts_of_PBEsol's_change_eV": {"initial_state": 0.35, "final_state": 0.0}, "size_check_eV": 0.03}], "near_atoms_angstrom": {"O91": [0.09, 0.05, -0.26], "Hf29": [1.15, -1.36, 0.89], "Zr24": [-0.13, 2.09, 0.56], "Hf20": [-1.51, -0.21, -1.57], "O75": [-1.99, 1.58, -0.62], "O82": [0.56, -0.19, 2.56], "O72": [2.6, -0.7, -0.68], "O88": [-1.21, -2.23, -1.14], "O63": [-1.58, 1.39, 1.87], "O87": [1.11, 2.32, -1.25], "O55": [-0.57, -2.44, 1.42], "O56": [1.7, 2.05, 1.44], "O65": [-3.11, -0.68, -0.38], "Zr13": [2.37, 0.93, -1.94], "O62": [1.43, -2.95, -0.51], "Zr25": [-2.43, -2.48, 0.62], "O61": [2.91, -0.82, 1.91]}, "PBEsol's initial-state changes of the near atoms' lines, with no hole, eV": {"O91 1s": 0.98, "Hf29 4f": 0.34, "Zr24 3d": 0.37, "Hf20 4f": 0.39, "O75 1s": 0.35, "O82 1s": 0.3, "O72 1s": 0.36, "O88 1s": 0.23, "O63 1s": 0.2, "O87 1s": 0.27, "O55 1s": 0.24, "O56 1s": 0.23, "O65 1s": 0.5, "Zr13 3d": 0.4, "O62 1s": 0.37, "Zr25 3d": 0.26, "O61 1s": 0.22}}, {"charge": "0", "net_spin_moment_mu_B": 0, "Fermi levels at which our DFT code's HSE06 has it lowest of the charges that stayed at the defect, in eV over the valence edge of orthorhombic Hf₀.₅Zr₀.₅O₂ where that layer comes nearest, in a gap of 5.57 eV": [4.59, 4.99], "place": "5.7 Å into the orthorhombic Hf₀.₅Zr₀.₅O₂ from interface 2", "atoms_with_a_hole": [{"atom": "Zr24", "which": "2.1 Å from the defect's centre", "place": "6.3 Å into the orthorhombic Hf₀.₅Zr₀.₅O₂ from interface 2", "bonds_angstrom": {"O56": 2.037, "O63": 2.09, "O68": 2.156, "O87": 2.162, "O75": 2.216, "O71": 2.36}, "iao_charge": 1.34, "Zr 3d shift, eV": {"HSE06": -1.01, "r²SCAN": -0.89, "PBEsol": -0.76}, "parts_of_PBEsol's_shift_eV": {"initial_state": -0.19, "final_state": -0.57}, "change_eV": {"HSE06": -1.07, "r²SCAN": -0.95, "PBEsol": -0.81}, "parts_of_PBEsol's_change_eV": {"initial_state": -0.25, "final_state": -0.56}, "size_check_eV": 0.01}, {"atom": "Hf20", "which": "2.1 Å from the defect's centre", "place": "4.0 Å into the orthorhombic Hf₀.₅Zr₀.₅O₂ from interface 2", "bonds_angstrom": {"O91": 1.968, "O104": 2.104, "O75": 2.111, "O88": 2.13, "O113": 2.202, "O65": 2.297}, "iao_charge": 1.32, "Hf 4f shift, eV": {"HSE06": -0.79, "r²SCAN": -0.76, "PBEsol": -0.65}, "parts_of_PBEsol's_shift_eV": {"initial_state": -0.35, "final_state": -0.3}, "change_eV": {"HSE06": -0.6, "r²SCAN": -0.58, "PBEsol": -0.48}, "parts_of_PBEsol's_change_eV": {"initial_state": -0.16, "final_state": -0.32}, "size_check_eV": 0.02}, {"atom": "O91", "which": "2.7 Å from the defect's centre", "place": "3.1 Å into the orthorhombic Hf₀.₅Zr₀.₅O₂ from interface 2", "bonds_angstrom": {"Hf20": 1.968, "Zr13": 2.026, "Hf9": 2.643}, "bond_angles_degrees": [111, 124, 125], "iao_charge": -0.76, "O 1s shift, eV": {"HSE06": -0.73, "r²SCAN": -0.66, "PBEsol": -0.63}, "parts_of_PBEsol's_shift_eV": {"initial_state": -0.45, "final_state": -0.18}, "change_eV": {"HSE06": -0.07, "r²SCAN": -0.05, "PBEsol": -0.04}, "parts_of_PBEsol's_change_eV": {"initial_state": 0.06, "final_state": -0.1}, "size_check_eV": 0.02}, {"atom": "O75", "which": "2.5 Å from the defect's centre", "place": "5.0 Å into the orthorhombic Hf₀.₅Zr₀.₅O₂ from interface 2", "bonds_angstrom": {"Hf20": 2.111, "Zr15": 2.146, "Zr24": 2.216, "Hf26": 2.269}, "iao_charge": -0.79, "O 1s shift, eV": {"HSE06": 0.13, "r²SCAN": 0.12, "PBEsol": 0.15}, "parts_of_PBEsol's_shift_eV": {"initial_state": 0.21, "final_state": -0.06}, "change_eV": {"HSE06": 0.04, "r²SCAN": 0.05, "PBEsol": 0.06}, "parts_of_PBEsol's_change_eV": {"initial_state": 0.14, "final_state": -0.08}, "size_check_eV": 0.0}], "near_atoms_angstrom": {"Hf29": [1.16, -1.39, 0.88], "Zr24": [-0.11, 2.04, 0.57], "Hf20": [-1.25, -0.23, -1.72], "O75": [-1.86, 1.5, -0.68], "O82": [0.57, -0.22, 2.59], "O91": [0.51, -0.35, -2.59], "O72": [2.57, -0.76, -0.66], "O87": [1.07, 2.27, -1.22], "O63": [-1.61, 1.39, 1.88], "O88": [-1.23, -2.3, -1.21], "O55": [-0.55, -2.5, 1.41], "O56": [1.71, 2.01, 1.48], "Zr13": [2.12, 0.75, -2.04], "O65": [-3.1, -0.72, -0.44], "O62": [1.46, -3.01, -0.46], "Zr25": [-2.4, -2.45, 0.56], "O79": [-2.76, -0.86, 2.12]}, "PBEsol's initial-state changes of the near atoms' lines, with no hole, eV": {"Hf29 4f": 0.17, "Zr24 3d": -0.25, "Hf20 4f": -0.16, "O75 1s": 0.14, "O82 1s": 0.14, "O91 1s": 0.06, "O72 1s": 0.1, "O87 1s": 0.06, "O63 1s": 0.01, "O88 1s": 0.07, "O55 1s": 0.03, "O56 1s": 0.02, "Zr13 3d": -0.15, "O65 1s": -0.01, "O62 1s": 0.0, "Zr25 3d": -0.06, "O79 1s": 0.01}}, {"charge": "−2", "net_spin_moment_mu_B": 0, "Fermi levels at which our DFT code's HSE06 has it lowest of the charges that stayed at the defect, in eV over the valence edge of orthorhombic Hf₀.₅Zr₀.₅O₂ where that layer comes nearest, in a gap of 5.57 eV": [5.01, 5.57], "place": "5.7 Å into the orthorhombic Hf₀.₅Zr₀.₅O₂ from interface 2", "new_bonds_angstrom": {"Zr24–O82": 2.51}, "broken_bonds_angstrom": {"Zr24–O71": 2.89}, "atoms_with_a_hole": [{"atom": "Zr24", "which": "1.7 Å from the defect's centre", "place": "6.3 Å into the orthorhombic Hf₀.₅Zr₀.₅O₂ from interface 2", "bonds_angstrom": {"O56": 2.077, "O63": 2.156, "O87": 2.166, "O75": 2.221, "O82": 2.506, "O68": 2.56}, "iao_charge": 1.09, "Zr 3d shift, eV": {"HSE06": -2.59, "r²SCAN": -2.31, "PBEsol": -2.0}, "parts_of_PBEsol's_shift_eV": {"initial_state": -1.02, "final_state": -0.98}, "change_eV": {"HSE06": -2.65, "r²SCAN": -2.37, "PBEsol": -2.05}, "parts_of_PBEsol's_change_eV": {"initial_state": -1.08, "final_state": -0.97}, "size_check_eV": -0.01}, {"atom": "Hf20", "which": "2.1 Å from the defect's centre", "place": "4.0 Å into the orthorhombic Hf₀.₅Zr₀.₅O₂ from interface 2", "bonds_angstrom": {"O91": 1.988, "O104": 2.112, "O75": 2.114, "O88": 2.12, "O113": 2.253, "O65": 2.299, "Hf29": 3.52}, "iao_charge": 1.24, "Hf 4f shift, eV": {"HSE06": -1.58, "r²SCAN": -1.49, "PBEsol": -1.29}, "parts_of_PBEsol's_shift_eV": {"initial_state": -0.76, "final_state": -0.53}, "change_eV": {"HSE06": -1.38, "r²SCAN": -1.31, "PBEsol": -1.12}, "parts_of_PBEsol's_change_eV": {"initial_state": -0.57, "final_state": -0.55}, "size_check_eV": -0.01}, {"atom": "O91", "which": "2.7 Å from the defect's centre", "place": "3.1 Å into the orthorhombic Hf₀.₅Zr₀.₅O₂ from interface 2", "bonds_angstrom": {"Hf20": 1.988, "Zr13": 2.039, "Hf9": 2.543}, "bond_angles_degrees": [113, 119, 129], "iao_charge": -0.76, "O 1s shift, eV": {"HSE06": -1.0, "r²SCAN": -0.91, "PBEsol": -0.84}, "parts_of_PBEsol's_shift_eV": {"initial_state": -0.61, "final_state": -0.23}, "change_eV": {"HSE06": -0.34, "r²SCAN": -0.3, "PBEsol": -0.25}, "parts_of_PBEsol's_change_eV": {"initial_state": -0.1, "final_state": -0.15}, "size_check_eV": -0.01}, {"atom": "O75", "which": "2.4 Å from the defect's centre", "place": "5.0 Å into the orthorhombic Hf₀.₅Zr₀.₅O₂ from interface 2", "bonds_angstrom": {"Hf20": 2.114, "Zr15": 2.135, "Zr24": 2.221, "Hf26": 2.235}, "iao_charge": -0.77, "O 1s shift, eV": {"HSE06": -0.19, "r²SCAN": -0.17, "PBEsol": -0.09}, "parts_of_PBEsol's_shift_eV": {"initial_state": -0.05, "final_state": -0.04}, "change_eV": {"HSE06": -0.28, "r²SCAN": -0.24, "PBEsol": -0.18}, "parts_of_PBEsol's_change_eV": {"initial_state": -0.12, "final_state": -0.06}, "size_check_eV": -0.03}], "near_atoms_angstrom": {"Zr24": [0.0, 1.61, 0.56], "Hf29": [1.06, -1.33, 0.74], "Hf20": [-1.28, -0.32, -1.69], "O75": [-1.84, 1.44, -0.67], "O82": [0.5, -0.02, 2.39], "O91": [0.48, -0.48, -2.61], "O87": [1.06, 2.27, -1.21], "O72": [2.65, -0.88, -0.71], "Zr13": [2.03, 0.67, -1.95], "O63": [-1.66, 1.47, 1.92], "O55": [-0.53, -2.63, 1.38], "O88": [-1.33, -2.41, -1.3], "O56": [1.69, 2.22, 1.6], "O65": [-3.19, -0.72, -0.48], "O62": [1.42, -3.03, -0.52], "Zr25": [-2.36, -2.41, 0.54], "O61": [2.85, -0.8, 1.93]}, "PBEsol's initial-state changes of the near atoms' lines, with no hole, eV": {"Zr24 3d": -1.08, "Hf29 4f": -0.4, "Hf20 4f": -0.57, "O75 1s": -0.12, "O82 1s": 0.32, "O91 1s": -0.1, "O87 1s": -0.22, "O72 1s": -0.25, "Zr13 3d": -0.72, "O63 1s": -0.33, "O55 1s": -0.24, "O88 1s": -0.07, "O56 1s": -0.33, "O65 1s": -0.3, "O62 1s": -0.27, "Zr25 3d": -0.55, "O61 1s": -0.28}}], "agreement_of_the_functionals_on_the_changes": {"margin": 0.1, "all methods": {"on_each_atom's_sign": {"agree": 10, "disagree": 0, "too_close_to_tell": 2}, "on_each_pair's_order": {"agree": 61, "disagree": 0, "too_close_to_tell": 5}}, "r²SCAN against HSE06": {"on_each_atom's_sign": {"agree": 10, "disagree": 0, "too_close_to_tell": 2}, "on_each_pair's_order": {"agree": 61, "disagree": 0, "too_close_to_tell": 5}, "mean_difference": 0.0342, "mean_absolute_difference_as_percent_of_the_mean_size": 8.9, "mean_absolute_difference_in_changes_between_atoms_as_percent_of_their_mean_size": 8.7}, "PBEsol against HSE06": {"on_each_atom's_sign": {"agree": 10, "disagree": 0, "too_close_to_tell": 2}, "on_each_pair's_order": {"agree": 61, "disagree": 0, "too_close_to_tell": 5}, "mean_difference": 0.0892, "mean_absolute_difference_as_percent_of_the_mean_size": 21.2, "mean_absolute_difference_in_changes_between_atoms_as_percent_of_their_mean_size": 20.2}}, "median minutes for one hole on 32 CPUs, with each functional starting from the last one's orbitals": {"PBEsol": 6.7, "r²SCAN": 6.9, "HSE06": 40.6}, "run_times": ["single points of the ground state in VASP, in PBEsol, then r²SCAN, then HSE06, 4 runs (260 to 261 atoms): 4,043 to 6,824 s each on 32 vCPUs (AMD EPYC).", "single points with a core hole in VASP, in PBEsol, then r²SCAN, then HSE06, 28 runs (260 to 261 atoms): 1,971 to 5,413 s each on 32 vCPUs (AMD EPYC, Intel Xeon)."]}